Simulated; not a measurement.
{"material": "amorphous Zn₀.₈La₀.₂O₁.₁ on monolayer MoSe₂", "family": "amorphous insulators on monolayer channels", "design": {"channel": "MoSe2", "host": "Zn", "guest": "La", "share": 0.2, "nitrogen": 0}, "what": "one periodic stack of amorphous Zn₀.₈La₀.₂O₁.₁ and monolayer MoSe₂, with two interfaces", "formula": "La14Mo12Zn56H8O81Se24", "method": "A stack is periodic, with one perfect trigonal prismatic sheet of 12 formula units between the two faces of a film of the insulator. The film was melted and quenched alone by the learned potential PET-MAD, with every mass set to 25 u, and four hydrogens on each face, which extra anions balance (two H₂O in an oxide). Restraints kept it within 21 Å, the anions apart, and each hydrogen on an anion near its face. That potential, with D3's dispersion, laid the sheet on the film and set the stack's height. Then r²SCAN+rVV10 relaxed its atoms for up to about eight steps at Γ, and r²SCAN at one other k-point lined up the sheet and the film's middle by the potentials at their atoms. The insulator's edges are medians over 6 cells of the glass alone, which PET-MAD quenched and r²SCAN relaxed. They are from PBE0 with 1/ε∞ of exact exchange, in one snapshot of PET-MAD's zero-point and 300 K vibrations. The sheet is cut from the 2H crystal, as r²SCAN+rVV10 relaxes that. Its edges are the free sheet's in HSE06, each moved as spin–orbit coupling moves r²SCAN's. The code is our DFT code, but for the crystal, the spin–orbit shifts and the glass's ε∞, which are VASP's.", "check_against_measurements": {"summary": "This method failed its check, against 20 barriers for holes by photoemission on MoS₂ and WS₂ of one or more layers. A change of insulator was 1.31 eV off (root mean square), where 0.5 was allowed and predicting no change gives 1.28. The values were 1.0 eV off, and the worst, one each of TiO₂ and ZnO, 2.5 eV. Three changes of channel on silica were 0.95 eV off, against 0.57. Six conduction edges by internal photoemission were from 0.4 eV too low to 1.4 eV too high. These figures are from before hydrogen was tethered to the anions in the melt. The channel's gap, which the barrier for electrons subtracts, is unchecked, as are the density, the permittivity and the bonds.", "properties": {}}, "caveats": ["The barriers rest on the dipoles of the film's faces, which the potential and the assumed amount of hydrogen set, and the standard errors leave that out. The potential feels no long-range field, and nothing keeps a film unpolarised. So a stack's barriers are for the film's middle, between faces whose own can differ by 2 eV. An insulator that is grown on a sheet may meet it quite differently, and its screening of the sheet's gap isn't included.", "A stack has a gap if r²SCAN gives it over 0.3 eV at its one k-point. The others are averaged in, and the mean is unsound if they are the majority.", "By our own rule, a cell is partly crystallised if its cations' strongest Bragg peak is over half a perfect crystal's. Glassy ones have 0.15 to 0.4 of it, and some lie between.", "The hybrid's gaps of these glasses can miss those of real films by about 2 eV either way. Silica's is 9.9 eV against a measured 8.9 (Afanas'ev and Stesmans, 2000).", "The quick quench leaves defects in some films, such as molecules of water, or silicon with under four anions."], "this_stack": {"electron_barrier_ev": 0.768, "hole_barrier_ev": 1.07, "r2scan_gap_at_one_k_point_ev": 1.698}, "mean_of_all_stacks": {"electron_barrier_ev": 1.01, "hole_barrier_ev": 0.829, "percent_with_a_gap": 100.0}, "partly_crystallised": false, "strongest_bragg_peak_of_the_cations": 0.159, "closest_pair_across_without_hydrogen": {"atoms": "Se–Zn", "angstrom": 2.66}, "hydrogens_on_no_anion": 0, "oxygens_with_two_or_more_hydrogens": 0, "quench_ps": 15.6, "structure_from_learned_potential": {"lattice_angstrom": [[11.46, 0.0, 0.0], [-5.73, 9.924, 0.0], [0.0, 0.0, 26.21]], "sites_fractional": [["Mo", 0.1818, 0.6572, 0.0591], ["Se", 0.8473, 0.3235, 0.9982], ["Se", 0.8497, 0.3249, 0.1245], ["Mo", 0.3464, 0.9885, 0.0601], ["Se", 0.0138, 0.6552, 0.9961], ["Se", 0.0174, 0.6594, 0.123], ["Mo", 0.1819, 0.158, 0.0597], ["Se", 0.8506, 0.8262, 0.9976], ["Se", 0.8511, 0.8258, 0.1199], ["Mo", 0.3491, 0.4918, 0.0592], ["Se", 0.016, 0.1602, 0.9966], ["Se", 0.0166, 0.1591, 0.1235], ["Mo", 0.5158, 0.8235, 0.0594], ["Se", 0.1813, 0.4901, 0.9963], ["Se", 0.1839, 0.4931, 0.1227], ["Mo", 0.514, 0.324, 0.0613], ["Se", 0.1836, 0.9919, 0.9958], ["Se", 0.1807, 0.9909, 0.1228], ["Mo", 0.6813, 0.6574, 0.0589], ["Se", 0.3499, 0.3241, 0.9971], ["Se", 0.3467, 0.3258, 0.123], ["Mo", 0.8504, 0.9946, 0.0599], ["Se", 0.516, 0.6583, 0.9953], ["Se", 0.5166, 0.6575, 0.122], ["Mo", 0.6826, 0.1571, 0.0616], ["Se", 0.349, 0.8243, 0.996], ["Se", 0.349, 0.8215, 0.1219], ["Mo", 0.8492, 0.4912, 0.0608], ["Se", 0.5153, 0.1569, 0.9986], ["Se", 0.5124, 0.1545, 0.1238], ["Mo", 0.0189, 0.8248, 0.0589], ["Se", 0.6814, 0.49, 0.9979], ["Se", 0.6819, 0.4929, 0.1234], ["Mo", 0.0163, 0.3253, 0.0606], ["Se", 0.6819, 0.9925, 0.9971], ["Se", 0.6819, 0.9884, 0.1238], ["O", 0.1197, 0.5612, 0.5264], ["Zn", 0.637, 0.0374, 0.4197], ["Zn", 0.8148, 0.3172, 0.8749], ["O", 0.9531, 0.2394, 0.5523], ["O", 0.6504, 0.9423, 0.568], ["Zn", 0.9396, 0.8216, 0.5576], ["O", 0.1656, 0.6499, 0.6411], ["O", 0.9845, 0.0649, 0.656], ["Zn", 0.9667, 0.8982, 0.2777], ["La", 0.9946, 0.7489, 0.4158], ["O", 0.3719, 0.2749, 0.7633], ["La", 0.0156, 0.2112, 0.8399], ["O", 0.4086, 0.3529, 0.8665], ["O", 0.7993, 0.1361, 0.879], ["O", 0.5802, 0.3715, 0.448], ["O", 0.0264, 0.7818, 0.6179], ["O", 0.4066, 0.8553, 0.3215], ["Zn", 0.1175, 0.9771, 0.8536], ["Zn", 0.9814, 0.389, 0.5004], ["O", 0.2994, 0.9021, 0.2284], ["O", 0.3468, 0.6016, 0.7172], ["O", 0.0134, 0.0684, 0.2611], ["O", 0.8825, 0.485, 0.5869], ["Zn", 0.3173, 0.7541, 0.2598], ["Zn", 0.0309, 0.5107, 0.6838], ["Zn", 0.7866, 0.2956, 0.5904], ["Zn", 0.7839, 0.0793, 0.529], ["O", 0.5893, 0.8474, 0.4077], ["Zn", 0.3584, 0.4182, 0.3572], ["Zn", 0.221, 0.4055, 0.706], ["O", 0.6513, 0.3117, 0.8963], ["Zn", 0.1651, 0.1146, 0.3918], ["O", 0.4033, 0.7369, 0.5098], ["O", 0.4508, 0.7216, 0.2253], ["O", 0.0199, 0.3657, 0.4273], ["O", 0.7704, 0.7015, 0.397], ["O", 0.7623, 0.8211, 0.7974], ["Zn", 0.0797, 0.4074, 0.2599], ["Zn", 0.4402, 0.7589, 0.8348], ["La", 0.5981, 0.7167, 0.5568], ["Zn", 0.3413, 0.405, 0.8046], ["Zn", 0.5841, 0.5455, 0.8547], ["Zn", 0.1956, 0.0086, 0.5042], ["O", 0.8691, 0.6895, 0.4997], ["O", 0.016, 0.7967, 0.8181], ["Zn", 0.643, 0.9724, 0.6428], ["Zn", 0.432, 0.0385, 0.6877], ["O", 0.8483, 0.4691, 0.7015], ["O", 0.3331, 0.5032, 0.4218], ["Zn", 0.4657, 0.6855, 0.4462], ["La", 0.3802, 0.3629, 0.482], ["O", 0.2577, 0.6991, 0.8308], ["Zn", 0.7669, 0.8756, 0.3846], ["Zn", 0.0984, 0.202, 0.5305], ["O", 0.0681, 0.0666, 0.771], ["O", 0.3468, 0.1979, 0.2338], ["O", 0.6796, 0.804, 0.3142], ["O", 0.9434, 0.0342, 0.3788], ["O", 0.7892, 0.7701, 0.2342], ["Zn", 0.71, 0.9516, 0.773], ["O", 0.0565, 0.0161, 0.5485], ["O", 0.8046, 0.4618, 0.2759], ["La", 0.5236, 0.2405, 0.8172], ["O", 0.9633, 0.761, 0.3159], ["La", 0.7794, 0.5787, 0.6408], ["O", 0.7986, 0.098, 0.4591], ["Zn", 0.1266, 0.7798, 0.6818], ["O", 0.9553, 0.5488, 0.3744], ["O", 0.7853, 0.7776, 0.6042], ["O", 0.2668, 0.378, 0.5553], ["Zn", 0.4443, 0.3163, 0.6957], ["Zn", 0.6305, 0.7914, 0.2424], ["La", 0.8627, 0.5759, 0.7837], ["Zn", 0.4841, 0.3088, 0.2789], ["O", 0.6315, 0.4936, 0.7894], ["O", 0.1511, 0.2071, 0.4596], ["O", 0.2122, 0.3783, 0.2327], ["La", 0.7128, 0.6141, 0.3135], ["O", 0.5429, 0.1341, 0.7442], ["O", 0.8457, 0.7381, 0.7131], ["La", 0.1965, 0.0777, 0.6243], ["O", 0.5708, 0.181, 0.2701], ["Zn", 0.4623, 0.0364, 0.3177], ["O", 0.2641, 0.2933, 0.6641], ["O", 0.6227, 0.1928, 0.5527], ["Zn", 0.6242, 0.2397, 0.4802], ["Zn", 0.9844, 0.1549, 0.3201], ["O", 0.7126, 0.6596, 0.8993], ["Zn", 0.3532, 0.7122, 0.6595], ["Zn", 0.2411, 0.0794, 0.7578], ["O", 0.7767, 0.3479, 0.8039], ["O", 0.6805, 0.8866, 0.6997], ["Zn", 0.5433, 0.2693, 0.384], ["O", 0.6025, 0.9179, 0.8346], ["O", 0.4471, 0.1926, 0.6453], ["O", 0.2105, 0.8493, 0.53], ["O", 0.221, 0.7547, 0.4154], ["Zn", 0.3784, 0.5357, 0.2483], ["O", 0.9327, 0.2869, 0.3017], ["Zn", 0.0045, 0.1492, 0.7221], ["O", 0.6912, 0.2204, 0.375], ["O", 0.865, 0.1327, 0.7696], ["La", 0.4471, 0.961, 0.5491], ["O", 0.3746, 0.5761, 0.3222], ["Zn", 0.2168, 0.5838, 0.7722], ["Zn", 0.7539, 0.2659, 0.3015], ["O", 0.0099, 0.402, 0.8796], ["O", 0.5372, 0.4985, 0.244], ["Zn", 0.0785, 0.6662, 0.5781], ["Zn", 0.9895, 0.6087, 0.3017], ["Zn", 0.686, 0.5747, 0.4511], ["La", 0.1775, 0.5469, 0.3749], ["Zn", 0.9373, 0.873, 0.7691], ["Zn", 0.7874, 0.5041, 0.5264], ["O", 0.3458, 0.1594, 0.5407], ["O", 0.523, 0.4036, 0.3426], ["Zn", 0.4241, 0.0907, 0.2178], ["Zn", 0.27, 0.5533, 0.5533], ["O", 0.4619, 0.6005, 0.8187], ["O", 0.1731, 0.3879, 0.782], ["O", 0.0313, 0.3383, 0.685], ["O", 0.8158, 0.3866, 0.4798], ["Zn", 0.5148, 0.276, 0.5792], ["Zn", 0.2322, 0.7233, 0.4854], ["Zn", 0.3322, 0.9582, 0.4143], ["La", 0.769, 0.2437, 0.726], ["Zn", 0.96, 0.2111, 0.6267], ["Zn", 0.9776, 0.178, 0.4303], ["O", 0.1021, 0.6611, 0.7438], ["O", 0.5535, 0.6017, 0.4834], ["O", 0.2324, 0.9699, 0.6988], ["Zn", 0.3867, 0.4445, 0.6209], ["O", 0.0012, 0.0256, 0.8818], ["O", 0.4057, 0.6199, 0.6075], ["Zn", 0.8552, 0.3691, 0.4057], ["O", 0.3845, 0.1036, 0.3656], ["Zn", 0.197, 0.2102, 0.2559], ["La", 0.5854, 0.6517, 0.7398], ["Zn", 0.503, 0.7666, 0.34], ["O", 0.7698, 0.1666, 0.6406], ["O", 0.4464, 0.9077, 0.6439], ["Zn", 0.1935, 0.8121, 0.8052], ["La", 0.7659, 0.8654, 0.8838], ["O", 0.1396, 0.5944, 0.2792], ["Zn", 0.8392, 0.8799, 0.6673], ["O", 0.5478, 0.5001, 0.6697], ["O", 0.1653, 0.9731, 0.4316], ["O", 0.1963, 0.2483, 0.3408], ["O", 0.2824, 0.0114, 0.8219], ["O", 0.6176, 0.4662, 0.5643], ["O", 0.4962, 0.0443, 0.4604], ["H", 0.7993, 0.453, 0.2392], ["H", 0.8122, 0.7617, 0.1994], ["H", 0.2253, 0.8742, 0.205], ["H", 0.5555, 0.4952, 0.2082], ["H", 0.0712, 0.4975, 0.8764], ["H", 0.6578, 0.3721, 0.9231], ["H", 0.7131, 0.0694, 0.8633], ["H", 0.3787, 0.3504, 0.9011]]}, "structure_after_r2scan": {"lattice_angstrom": [[11.46, 0.0, 0.0], [-5.73, 9.924, 0.0], [0.0, 0.0, 26.21]], "sites_fractional": [["Mo", 0.2114, 0.668, 0.0607], ["Se", 0.8755, 0.3335, 0.9995], ["Se", 0.8788, 0.3357, 0.1262], ["Mo", 0.3761, 0.9997, 0.0615], ["Se", 0.0432, 0.6653, 0.9971], ["Se", 0.0463, 0.6699, 0.1248], ["Mo", 0.2098, 0.1684, 0.0612], ["Se", 0.8783, 0.8355, 0.9979], ["Se", 0.8818, 0.8373, 0.1221], ["Mo", 0.3776, 0.5027, 0.0614], ["Se", 0.045, 0.1715, 0.9975], ["Se", 0.0451, 0.1693, 0.1255], ["Mo", 0.5449, 0.8344, 0.0613], ["Se", 0.2106, 0.5009, 0.9975], ["Se", 0.2122, 0.5039, 0.1251], ["Mo", 0.5433, 0.3342, 0.0628], ["Se", 0.2124, 0.0027, 0.9969], ["Se", 0.2085, 0.0007, 0.124], ["Mo", 0.7108, 0.6681, 0.0608], ["Se", 0.3786, 0.3353, 0.9987], ["Se", 0.3746, 0.3352, 0.1252], ["Mo", 0.8796, 0.0048, 0.0611], ["Se", 0.5444, 0.6684, 0.9974], ["Se", 0.5457, 0.6686, 0.1244], ["Mo", 0.7102, 0.1671, 0.0633], ["Se", 0.3785, 0.835, 0.9973], ["Se", 0.3786, 0.8329, 0.124], ["Mo", 0.8775, 0.5015, 0.0623], ["Se", 0.5443, 0.1676, 0.9996], ["Se", 0.5401, 0.1647, 0.1263], ["Mo", 0.0464, 0.8345, 0.0599], ["Se", 0.7102, 0.501, 0.9992], ["Se", 0.7111, 0.5029, 0.1257], ["Mo", 0.0452, 0.3359, 0.0621], ["Se", 0.7106, 0.0031, 0.9985], ["Se", 0.7117, 0.9992, 0.1258], ["O", 0.1122, 0.5596, 0.5254], ["Zn", 0.6286, 0.0355, 0.4198], ["Zn", 0.8144, 0.3189, 0.8751], ["O", 0.9461, 0.2362, 0.5518], ["O", 0.6447, 0.9389, 0.5683], ["Zn", 0.9347, 0.82, 0.5572], ["O", 0.162, 0.6477, 0.6402], ["O", 0.9787, 0.0623, 0.6559], ["Zn", 0.9489, 0.893, 0.2776], ["La", 0.9865, 0.7495, 0.414], ["O", 0.3693, 0.2747, 0.7633], ["La", 0.0113, 0.2117, 0.8396], ["O", 0.4071, 0.3544, 0.8664], ["O", 0.7952, 0.1363, 0.8802], ["O", 0.5708, 0.3679, 0.4472], ["O", 0.0193, 0.7774, 0.6178], ["O", 0.3973, 0.8487, 0.3197], ["Zn", 0.1125, 0.9776, 0.8516], ["Zn", 0.9758, 0.3864, 0.4994], ["O", 0.2948, 0.8979, 0.2237], ["O", 0.3416, 0.5988, 0.7173], ["O", 0.0024, 0.0636, 0.2589], ["O", 0.8768, 0.4809, 0.5868], ["Zn", 0.3076, 0.7481, 0.2582], ["Zn", 0.0269, 0.5081, 0.6822], ["Zn", 0.7803, 0.291, 0.5895], ["Zn", 0.7784, 0.0752, 0.5288], ["O", 0.5798, 0.845, 0.4057], ["Zn", 0.3486, 0.4148, 0.3565], ["Zn", 0.2149, 0.4025, 0.7066], ["O", 0.6556, 0.3209, 0.8987], ["Zn", 0.1525, 0.1106, 0.3913], ["O", 0.3954, 0.7346, 0.5092], ["O", 0.4397, 0.7151, 0.2221], ["O", 0.0104, 0.3626, 0.4257], ["O", 0.7599, 0.6992, 0.3971], ["O", 0.7597, 0.8179, 0.7985], ["Zn", 0.0708, 0.4052, 0.2585], ["Zn", 0.4365, 0.7561, 0.8344], ["La", 0.5918, 0.7135, 0.5567], ["Zn", 0.3364, 0.4027, 0.8045], ["Zn", 0.5794, 0.5472, 0.8549], ["Zn", 0.1908, 0.0075, 0.5037], ["O", 0.8648, 0.6862, 0.4984], ["O", 0.0125, 0.7955, 0.8176], ["Zn", 0.6379, 0.9691, 0.6433], ["Zn", 0.4275, 0.038, 0.6871], ["O", 0.8443, 0.4664, 0.7005], ["O", 0.3251, 0.5019, 0.4201], ["Zn", 0.4583, 0.6843, 0.4456], ["La", 0.3716, 0.361, 0.4818], ["O", 0.2543, 0.6981, 0.8311], ["Zn", 0.7576, 0.8733, 0.384], ["Zn", 0.0923, 0.1997, 0.5299], ["O", 0.065, 0.0641, 0.7708], ["O", 0.3366, 0.1895, 0.2321], ["O", 0.6696, 0.7986, 0.3126], ["O", 0.9349, 0.0313, 0.377], ["O", 0.777, 0.7611, 0.2332], ["Zn", 0.7061, 0.9483, 0.7737], ["O", 0.0513, 0.0143, 0.548], ["O", 0.7939, 0.4591, 0.2754], ["La", 0.5233, 0.2443, 0.817], ["O", 0.9526, 0.7578, 0.3151], ["La", 0.7737, 0.5756, 0.6398], ["O", 0.7898, 0.0851, 0.4585], ["Zn", 0.123, 0.7772, 0.6812], ["O", 0.9439, 0.5465, 0.3735], ["O", 0.7802, 0.7755, 0.6034], ["O", 0.2586, 0.377, 0.5548], ["Zn", 0.4382, 0.3136, 0.695], ["Zn", 0.6176, 0.779, 0.2411], ["La", 0.8618, 0.5763, 0.7817], ["Zn", 0.4715, 0.3022, 0.2782], ["O", 0.6302, 0.4929, 0.7908], ["O", 0.1425, 0.2052, 0.4581], ["O", 0.1997, 0.3715, 0.2298], ["La", 0.7011, 0.607, 0.3149], ["O", 0.5389, 0.1371, 0.7434], ["O", 0.8399, 0.7352, 0.7129], ["La", 0.1894, 0.0748, 0.6243], ["O", 0.5646, 0.1785, 0.2693], ["Zn", 0.4564, 0.0307, 0.3163], ["O", 0.2578, 0.2914, 0.6642], ["O", 0.6144, 0.1906, 0.5526], ["Zn", 0.6134, 0.2372, 0.4805], ["Zn", 0.9755, 0.1523, 0.3182], ["O", 0.7004, 0.6569, 0.9032], ["Zn", 0.3495, 0.7104, 0.6596], ["Zn", 0.2392, 0.0791, 0.7575], ["O", 0.7771, 0.3475, 0.8038], ["O", 0.6752, 0.8823, 0.7002], ["Zn", 0.5328, 0.2638, 0.3838], ["O", 0.6008, 0.9131, 0.8366], ["O", 0.4387, 0.1893, 0.6442], ["O", 0.2067, 0.85, 0.5309], ["O", 0.2113, 0.7519, 0.415], ["Zn", 0.3656, 0.5289, 0.2466], ["O", 0.9232, 0.2828, 0.2996], ["Zn", 0.0001, 0.1459, 0.7219], ["O", 0.683, 0.2168, 0.3747], ["O", 0.8608, 0.1291, 0.7694], ["La", 0.4417, 0.9574, 0.5494], ["O", 0.3622, 0.5704, 0.3201], ["Zn", 0.2128, 0.5831, 0.7722], ["Zn", 0.7461, 0.2635, 0.3014], ["O", 0.0091, 0.4013, 0.8829], ["O", 0.5254, 0.493, 0.2439], ["Zn", 0.0725, 0.6635, 0.5779], ["Zn", 0.9783, 0.6048, 0.3005], ["Zn", 0.6802, 0.5728, 0.4523], ["La", 0.1685, 0.5465, 0.3748], ["Zn", 0.9337, 0.8715, 0.7682], ["Zn", 0.784, 0.5011, 0.5259], ["O", 0.3386, 0.1622, 0.5397], ["O", 0.5113, 0.397, 0.3417], ["Zn", 0.4217, 0.0887, 0.2169], ["Zn", 0.2633, 0.5534, 0.5532], ["O", 0.4578, 0.5981, 0.8177], ["O", 0.1684, 0.3867, 0.7826], ["O", 0.0253, 0.3344, 0.6852], ["O", 0.8071, 0.3799, 0.4797], ["Zn", 0.5083, 0.2758, 0.5787], ["Zn", 0.225, 0.7229, 0.4853], ["Zn", 0.3244, 0.9555, 0.4138], ["La", 0.7659, 0.2418, 0.7257], ["Zn", 0.9547, 0.2088, 0.6264], ["Zn", 0.9682, 0.1749, 0.4292], ["O", 0.0992, 0.6595, 0.7431], ["O", 0.5457, 0.5999, 0.4825], ["O", 0.2274, 0.9676, 0.6982], ["Zn", 0.3781, 0.441, 0.6205], ["O", 0.9992, 0.027, 0.8824], ["O", 0.3998, 0.6175, 0.6072], ["Zn", 0.8453, 0.3678, 0.4056], ["O", 0.3777, 0.0972, 0.3636], ["Zn", 0.1879, 0.2051, 0.2555], ["La", 0.5802, 0.6489, 0.7391], ["Zn", 0.4931, 0.76, 0.3392], ["O", 0.7647, 0.1637, 0.6404], ["O", 0.4414, 0.9059, 0.6442], ["Zn", 0.1909, 0.8122, 0.8057], ["La", 0.7639, 0.864, 0.8843], ["O", 0.1289, 0.5909, 0.2779], ["Zn", 0.8338, 0.8768, 0.6668], ["O", 0.5425, 0.498, 0.6694], ["O", 0.1587, 0.9717, 0.431], ["O", 0.1889, 0.2421, 0.3381], ["O", 0.2793, 0.0112, 0.8217], ["O", 0.6148, 0.4661, 0.5636], ["O", 0.4877, 0.0425, 0.4601], ["H", 0.7832, 0.4496, 0.2388], ["H", 0.8014, 0.7447, 0.1998], ["H", 0.2079, 0.8916, 0.2269], ["H", 0.5501, 0.4954, 0.2085], ["H", 0.0715, 0.4959, 0.8771], ["H", 0.6734, 0.4047, 0.9142], ["H", 0.7086, 0.069, 0.8651], ["H", 0.3757, 0.3458, 0.9011]]}, "definitions": "The barrier for holes is the channel's valence edge less the insulator's, and that for electrons is the insulator's conduction edge less the channel's. By our own rule, the glass's valence edge passes over one filled level for every 20 anions, which in oxides usually puts it 0.2 to 0.7 eV under the highest, and with nitrogen can put it further. Its conduction edge passes over up to as many empty levels that are spread over fewer than ten atoms.", "run_times": ["r²SCAN and HSE06 on the channel in our DFT code, 2 runs (3 to 12 atoms): 10 to 58 s each on 16 vCPUs (AMD EPYC).", "melt, quench and vibrations of the glass with PET-MAD, 6 runs (126 atoms): 1,980 to 3,028 s each on 4 vCPUs (AMD EPYC).", "r²SCAN relaxation of the glass in our DFT code, 6 runs (126 atoms): 146 to 790 s each on 16 vCPUs (AMD EPYC).", "levels of the glass in our DFT code, once with HSE06 and twice with dielectric-dependent PBE0, 6 runs (126 atoms): 514 to 876 s each on 16 vCPUs (AMD EPYC).", "melt and quench of the film with PET-MAD, 16 runs (159 atoms): 1,170 to 3,720 s each on 4 vCPUs (AMD EPYC, Intel Xeon).", "relaxation of the sheet on the film with PET-MAD and D3, 16 runs (195 atoms): 300 to 738 s each on 4 vCPUs (AMD EPYC, Intel Xeon).", "r²SCAN+rVV10 relaxation of the stack in our DFT code, 16 runs (195 atoms): 84 to 333 s each on 16 vCPUs (AMD EPYC, Intel Xeon)."]}